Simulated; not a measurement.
{"series": "recombinative desorption, as the site changes (reaction: CH₃* + H* → CH₄(g); crystal: GaN; face: (10-10); cover of the other sites: none)", "what_changes": "the site", "about": "These values are gathered from the members' own records, and the series may have further members that aren't given here. A pair of members is compared in the methods that have both. The methods disagree on it if two put it in opposite orders, each by more than any stated margin, and it's otherwise too close to tell if one is within that margin. Signs are counted likewise. A percentage is null where the mean size is within the margin. Agreement between methods doesn't show that they're right.", "quantities": [{"quantity": "the barrier from the lowest earlier minimum on the surface to the saddle, in eV", "methods_and_checks": ["Plane-wave PAW DFT on slabs in the DFT code, with no zero-point terms. A learned potential proposed the structures, r²SCAN+rVV10 converged them, and any other method is a single point on those. This sort of step missed our check against measurements. Against 6 measured barriers to the desorption of H₂ from Si, Ge and diamond, and of HCl and HBr from Ge, with zero-point terms added and the lowest of our mechanisms for each, r²SCAN+rVV10 was off by 0.33 eV on average (15% of their mean size), and too high in 4. On the same structures the error was 0.34 eV (15%) in HSE06-D3(BJ), 0.43 eV (19%) in rev-vdW-DF2, 0.49 eV (21%) in RPBE. Of 8 differences over 0.3 eV between those cases, r²SCAN+rVV10 had the right sign in 8, and was off by 0.63 eV (39%) on average. Most of the references rest on desorption peaks with an assumed prefactor, and are uncertain by about 15%. The largest misses, on diamond, are each for one mechanism. RPBE has no dispersion term, so can put a state that dispersion binds, as it does a large adsorbed molecule, far too high. The methods' agreement is therefore also counted without it."], "members": [{"member": "at two bonded surface atoms (Ga–CH₃ and N–H)", "r²SCAN+rVV10": 2.39, "HSE06-D3(BJ)": 2.45, "rev-vdW-DF2": 2.33, "RPBE": 2.36, "ωB97M-V": 2.61}, {"member": "at two top atoms that face each other across a trough (Ga–CH₃ and N–H)", "r²SCAN+rVV10": 1.51, "HSE06-D3(BJ)": 1.58, "rev-vdW-DF2": 1.45, "RPBE": 1.51, "ωB97M-V": 1.74}], "agreement": {"margin": 0.03, "all methods but RPBE": {"on_each_member's_sign": {"agree": 2, "disagree": 0}, "on_each_pair's_order": {"agree": 1, "disagree": 0}}, "all methods": {"on_each_member's_sign": {"agree": 2, "disagree": 0}, "on_each_pair's_order": {"agree": 1, "disagree": 0}}, "HSE06-D3(BJ) against r²SCAN+rVV10": {"on_each_member's_sign": {"agree": 2, "disagree": 0}, "on_each_pair's_order": {"agree": 1, "disagree": 0}, "mean_difference": 0.065, "mean_absolute_difference_as_percent_of_the_mean_size": 3.3, "mean_absolute_difference_in_changes_between_members_as_percent_of_their_mean_size": 1.1}, "rev-vdW-DF2 against r²SCAN+rVV10": {"on_each_member's_sign": {"agree": 2, "disagree": 0}, "on_each_pair's_order": {"agree": 1, "disagree": 0}, "mean_difference": -0.06, "mean_absolute_difference_as_percent_of_the_mean_size": 3.1, "mean_absolute_difference_in_changes_between_members_as_percent_of_their_mean_size": 0.0}, "ωB97M-V against r²SCAN+rVV10": {"on_each_member's_sign": {"agree": 2, "disagree": 0}, "on_each_pair's_order": {"agree": 1, "disagree": 0}, "mean_difference": 0.225, "mean_absolute_difference_as_percent_of_the_mean_size": 11.5, "mean_absolute_difference_in_changes_between_members_as_percent_of_their_mean_size": 1.1}, "RPBE against r²SCAN+rVV10": {"on_each_member's_sign": {"agree": 2, "disagree": 0}, "on_each_pair's_order": {"agree": 1, "disagree": 0}, "mean_difference": -0.015, "mean_absolute_difference_as_percent_of_the_mean_size": 0.8, "mean_absolute_difference_in_changes_between_members_as_percent_of_their_mean_size": 3.4}}}, {"quantity": "the largest rise on the whole way from the reactants to the products, any desorption included, in eV", "methods_and_checks": ["Plane-wave PAW DFT on slabs in the DFT code, with no zero-point terms. A learned potential proposed the structures, r²SCAN+rVV10 converged them, and any other method is a single point on those. This sort of step missed our check against measurements. Against 6 measured barriers to the desorption of H₂ from Si, Ge and diamond, and of HCl and HBr from Ge, with zero-point terms added and the lowest of our mechanisms for each, r²SCAN+rVV10 was off by 0.33 eV on average (15% of their mean size), and too high in 4. On the same structures the error was 0.34 eV (15%) in HSE06-D3(BJ), 0.43 eV (19%) in rev-vdW-DF2, 0.49 eV (21%) in RPBE. Of 8 differences over 0.3 eV between those cases, r²SCAN+rVV10 had the right sign in 8, and was off by 0.63 eV (39%) on average. Most of the references rest on desorption peaks with an assumed prefactor, and are uncertain by about 15%. The largest misses, on diamond, are each for one mechanism. RPBE has no dispersion term, so can put a state that dispersion binds, as it does a large adsorbed molecule, far too high. The methods' agreement is therefore also counted without it."], "members": [{"member": "at two bonded surface atoms (Ga–CH₃ and N–H)", "r²SCAN+rVV10": 2.39, "HSE06-D3(BJ)": 2.45, "rev-vdW-DF2": 2.33, "RPBE": 2.36, "ωB97M-V": 2.61}, {"member": "at two top atoms that face each other across a trough (Ga–CH₃ and N–H)", "r²SCAN+rVV10": 1.51, "HSE06-D3(BJ)": 1.58, "rev-vdW-DF2": 1.45, "RPBE": 1.51, "ωB97M-V": 1.74}], "agreement": {"margin": 0.03, "all methods but RPBE": {"on_each_member's_sign": {"agree": 2, "disagree": 0}, "on_each_pair's_order": {"agree": 1, "disagree": 0}}, "all methods": {"on_each_member's_sign": {"agree": 2, "disagree": 0}, "on_each_pair's_order": {"agree": 1, "disagree": 0}}, "HSE06-D3(BJ) against r²SCAN+rVV10": {"on_each_member's_sign": {"agree": 2, "disagree": 0}, "on_each_pair's_order": {"agree": 1, "disagree": 0}, "mean_difference": 0.065, "mean_absolute_difference_as_percent_of_the_mean_size": 3.3, "mean_absolute_difference_in_changes_between_members_as_percent_of_their_mean_size": 1.1}, "rev-vdW-DF2 against r²SCAN+rVV10": {"on_each_member's_sign": {"agree": 2, "disagree": 0}, "on_each_pair's_order": {"agree": 1, "disagree": 0}, "mean_difference": -0.06, "mean_absolute_difference_as_percent_of_the_mean_size": 3.1, "mean_absolute_difference_in_changes_between_members_as_percent_of_their_mean_size": 0.0}, "ωB97M-V against r²SCAN+rVV10": {"on_each_member's_sign": {"agree": 2, "disagree": 0}, "on_each_pair's_order": {"agree": 1, "disagree": 0}, "mean_difference": 0.225, "mean_absolute_difference_as_percent_of_the_mean_size": 11.5, "mean_absolute_difference_in_changes_between_members_as_percent_of_their_mean_size": 1.1}, "RPBE against r²SCAN+rVV10": {"on_each_member's_sign": {"agree": 2, "disagree": 0}, "on_each_pair's_order": {"agree": 1, "disagree": 0}, "mean_difference": -0.015, "mean_absolute_difference_as_percent_of_the_mean_size": 0.8, "mean_absolute_difference_in_changes_between_members_as_percent_of_their_mean_size": 3.4}}}, {"quantity": "the reaction energy, in eV", "methods_and_checks": ["Plane-wave PAW DFT on slabs in the DFT code, with no zero-point terms. A learned potential proposed the structures, r²SCAN+rVV10 converged them, and any other method is a single point on those. This sort of step missed our check against measurements. Against 6 measured barriers to the desorption of H₂ from Si, Ge and diamond, and of HCl and HBr from Ge, with zero-point terms added and the lowest of our mechanisms for each, r²SCAN+rVV10 was off by 0.33 eV on average (15% of their mean size), and too high in 4. On the same structures the error was 0.34 eV (15%) in HSE06-D3(BJ), 0.43 eV (19%) in rev-vdW-DF2, 0.49 eV (21%) in RPBE. Of 8 differences over 0.3 eV between those cases, r²SCAN+rVV10 had the right sign in 8, and was off by 0.63 eV (39%) on average. Most of the references rest on desorption peaks with an assumed prefactor, and are uncertain by about 15%. The largest misses, on diamond, are each for one mechanism. RPBE has no dispersion term, so can put a state that dispersion binds, as it does a large adsorbed molecule, far too high. The methods' agreement is therefore also counted without it."], "members": [{"member": "at two bonded surface atoms (Ga–CH₃ and N–H)", "r²SCAN+rVV10": 1.66, "HSE06-D3(BJ)": 1.75, "rev-vdW-DF2": 1.5, "RPBE": 1.11, "ωB97M-V": 1.75}, {"member": "at two top atoms that face each other across a trough (Ga–CH₃ and N–H)", "r²SCAN+rVV10": 1.11, "HSE06-D3(BJ)": 1.18, "rev-vdW-DF2": 0.97, "RPBE": 0.57, "ωB97M-V": 1.18}], "agreement": {"margin": 0.03, "all methods but RPBE": {"on_each_member's_sign": {"agree": 2, "disagree": 0}, "on_each_pair's_order": {"agree": 1, "disagree": 0}}, "all methods": {"on_each_member's_sign": {"agree": 2, "disagree": 0}, "on_each_pair's_order": {"agree": 1, "disagree": 0}}, "HSE06-D3(BJ) against r²SCAN+rVV10": {"on_each_member's_sign": {"agree": 2, "disagree": 0}, "on_each_pair's_order": {"agree": 1, "disagree": 0}, "mean_difference": 0.08, "mean_absolute_difference_as_percent_of_the_mean_size": 5.8, "mean_absolute_difference_in_changes_between_members_as_percent_of_their_mean_size": 3.6}, "rev-vdW-DF2 against r²SCAN+rVV10": {"on_each_member's_sign": {"agree": 2, "disagree": 0}, "on_each_pair's_order": {"agree": 1, "disagree": 0}, "mean_difference": -0.15, "mean_absolute_difference_as_percent_of_the_mean_size": 10.8, "mean_absolute_difference_in_changes_between_members_as_percent_of_their_mean_size": 3.6}, "ωB97M-V against r²SCAN+rVV10": {"on_each_member's_sign": {"agree": 2, "disagree": 0}, "on_each_pair's_order": {"agree": 1, "disagree": 0}, "mean_difference": 0.08, "mean_absolute_difference_as_percent_of_the_mean_size": 5.8, "mean_absolute_difference_in_changes_between_members_as_percent_of_their_mean_size": 3.6}, "RPBE against r²SCAN+rVV10": {"on_each_member's_sign": {"agree": 2, "disagree": 0}, "on_each_pair's_order": {"agree": 1, "disagree": 0}, "mean_difference": -0.545, "mean_absolute_difference_as_percent_of_the_mean_size": 39.4, "mean_absolute_difference_in_changes_between_members_as_percent_of_their_mean_size": 1.8}}}]}